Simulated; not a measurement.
{"formula": "La3PSe2", "space_group": "Immm", "property": "electric field gradients and quadrupole couplings", "method": {"name": "r²SCAN+rVV10", "program": "dft", "known_error": "In our tests on 74 crystals, 83 quadrupole couplings of various elements lay typically 10% from the measured ones, and within 25% four times in five, though small ones can be far off."}, "notes": ["The gradients are for atoms at rest. Vzz is the tensor's principal value of largest size. A coupling is the size of eQVzz/h, for the isotope's tabulated quadrupole moment Q (Stone, IAEA, INDC(NDS)-0833, 2021). A site's number counts its element's sites in the structure's order."], "caution": "Some of these results are doubtful; see the notes after them.", "structure": {"cell": {"a": 4.274, "b": 6.059, "c": 12.949}, "sites": [["La", "2a", 0, 0, 0], ["La", "4i", 0, 0, 0.3435], ["P", "2d", 0.5, 0, 0.5], ["Se", "4j", 0.5, 0, 0.1691]], "relaxed_in": "r²SCAN+rVV10", "starting_structure": "a calculated one from the Alexandria database"}, "values": {"sites": {"La1": {"Vzz_1e21_V_per_m2": -7.64, "asymmetry": 0.04, "Vzz_axis": "along b (towards a neighbouring P)", "isotope": "139La", "quadrupole_coupling_size_MHz": 38.1, "highest_NQR_line_MHz": 8.16}, "La2": {"Vzz_1e21_V_per_m2": 3.0, "asymmetry": 0.13, "Vzz_axis": "along b (towards a neighbouring Se)", "isotope": "139La", "quadrupole_coupling_size_MHz": 14.9, "highest_NQR_line_MHz": 3.2}, "P": {"Vzz_1e21_V_per_m2": 1.25, "asymmetry": 0.4}, "Se": {"Vzz_1e21_V_per_m2": -1.55, "asymmetry": 0.01}}}, "ground_state": {"method": "r²SCAN+rVV10", "program": "dft", "energy_above_hull_meV_per_atom": 2, "magnetic_order": "none"}, "notes_on_the_results": {"notes": ["At P and Se, a coarser mesh of k-points may change the gradient by up to a quarter, or by 0.04 × 10²¹ V/m² where it is small."]}, "run_times": {"this_property": ["r²SCAN+rVV10 single point with electric field gradients, 2 runs (6 atoms): 7 s (1,125 k-points) and 18 s (2,560 k-points) on 16 vCPUs (AMD EPYC)."]}}